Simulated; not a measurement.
{"formula": "V3PtC", "space_group": "R-3m", "property": "optical response and colour of a metal", "method": {"name": "r²SCAN", "program": "dft", "known_error": "In our tests on 21 metals, its reflectance near 633 nm missed the measured one by 4 percentage points in the median, but by 19 to 28 in copper, TiN and AuAl₂, and in an earlier test by 38 in VN."}, "notes": ["The spectrum is that of independent particles, without local fields or spin–orbit coupling. The free electrons' damping isn't calculated, but taken as 0.1 eV. The transitions between bands are smeared by 0.1 eV, and their lifetimes, which would smooth peaks and dips, are left out.", "A reflectance is a flat surface's at normal incidence, and the colour is that of its mirror reflection in daylight. They and ε are means over polarisations. The film is free-standing and has that mean ε, and the sunlight is AM1.5G. The sphere is far smaller than the wavelength, and a value for a range is a mean over photon energy. The dip is the lowest clear local minimum from 390 to 750 nm, and its place is only rough.", "These are the figures of the magnetic order that is given, and can change much with that order. The plasma energy and colour can be far off if the moments are false.", "The lowest plasmon is taken as the first energy at which ε₁ rises through zero with an ε₂ under 2, or under 5 if that zero is sharp. The strongest peak of energy loss can lie far higher. Over 8 eV ε₁ often grazes zero, so the plasmon can be many eV wide, and another zero could have counted. Its energy hasn't been tested against measurement.", "The remaining notes are on the crystal's structure and ground state.", "r²SCAN can give a metal moments that are too large, or that the real one lacks, and can choose the wrong order."], "structure": {"cell": {"a": 5.625, "c": 13.627}, "sites": [["V", "18h", 0.1666, 0.8334, 0.0842], ["Pt", "6c", 0, 0, 0.2515], ["C", "3a", 0, 0, 0], ["C", "3b", 0, 0, 0.5]], "relaxed_in": "r²SCAN", "starting_structure": "a calculated one from the Open Quantum Materials Database"}, "values": {"unscreened_plasma_energy_of_free_electrons_eV": 2.27, "least_unscreened_plasma_energy_over_polarisations_eV": 2.21, "lowest_plasmon_eV": 11.07, "interband_onset_eV": null, "reflectance_percent": {"450 nm": 55, "550 nm": 52, "633 nm": 54, "650 nm": 55}, "permittivity_at_633_nm": {"ε1": 4.0, "ε2": 24}, "dip_in_reflectance": {"wavelength_nm": 500, "reflectance_percent": 50}, "interband_ε2": {"0.5 eV": 57, "0.75 eV": 59, "1 eV": 49, "1.25 eV": 36, "1.5 eV": 33, "2 eV": 24, "3 eV": 21, "5 eV": 10}, "colour_CIELAB": {"L*": 78, "a*": 3, "b*": -2, "C*": 4}, "sunlight_absorbed_by_an_opaque_piece_percent": 42, "daylight_through_a_10_nm_film_percent": 20, "absorption_of_a_small_sphere_in_water_um2_per_um3": {"400 to 700 nm": 11, "700 to 1350 nm": 3.8}, "mean_interband_ε2_from_800_to_2500_nm": 46}, "ground_state": {"method": "r²SCAN", "program": "dft", "energy_above_hull_meV_per_atom": 65, "magnetic_order": "antiferromagnetic"}, "notes_on_the_results": {"notes": ["The free electrons' plasma energy is 2.27 eV (2.3 across c and 2.2 along c). The mean ε₁ first rises through zero at 0.28 eV, but with an ε₂ of 86 that is too damped to count as a plasmon. The lowest zero that is sharp, or has little loss, is the plasmon at 11.07 eV.", "The mean ε₂ of the transitions between bands is already over 1 at 0.3 eV, the lowest energy that is looked at, so no onset is given. A clear window, in which it stays under 1 just above the plasmon, is looked for only where the plasmon lies under 5 eV.", "At 633 nm, depending on the polarisation, it reflects 53% across c and 57% along c, a contrast of 3 points by the unrounded values.", "The absorption of a small sphere of it in water has no strong, clear peak between 0.5 and 5 eV, but rises to 49 μm² per μm³ by 5 eV. The sphere's plasmon needs ε₁ near −3.5 and a small ε₂.", "From 2.84 eV to 3.00 eV, ε₁ is negative for one polarisation and positive for another, and that is the widest of several such stretches. But to count as hyperbolic it has to be larger in size than ε₂ in both, and no such range is 0.05 eV wide. Within that stretch it comes nearest at 2.93 eV, where ε is −0.95 + 22i across c and 1.0 + 23i along c.", "The remaining notes are on the crystal's structure and ground state.", "The crystal's structure is within 0.1 Å of space group Pm-3m.", "The crystal's relaxation began in space group Imma with 10 atoms in the primitive cell, and didn't keep that symmetry, though it ended within 0.03 Å of some that it had lacked.", "The starting and relaxed structures are both distorted forms of one more symmetric crystal, but about different axes of it. The given structure, and any values by direction, are those of one domain of that distortion. A mixture of domains, or warmth, could average the distortion out."]}, "run_times": {"this_property": ["r²SCAN single point with independent-particle optics (20 atoms, 375 k-points, 283 bands, k·p interpolation between the k-points, spin-polarised): 11 min on 16 vCPUs (Intel Xeon)."]}}